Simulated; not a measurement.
{"formula": "V5MoSb2", "space_group": "P-4m2", "property": "Mössbauer parameters", "of": {"nucleus": "121Sb"}, "method": {"name": "r²SCAN", "program": "dft", "known_error": "In our tests its isomer shifts missed 16 measured ones by 0.5 mm/s on average, and its quadrupole couplings missed 83 measured ones of various elements, three of them Sb's, by 10% in the median."}, "notes": ["The parameters are for atoms at rest. Velocities are for the γ ray of 37.13 keV. The coupling is eQVzz, for the ground level's tabulated quadrupole moment Q of −543 mb (Stone, IAEA, INDC(NDS)-0833, 2021).", "The isomer shift is against InSb, from the density at the nucleus by a straight line that is fitted to the measured shifts of 16 sites. In our tests that line put InSb itself at +0.47 mm/s, and not at zero. How well it ranks similar crystals hasn't been tested.", "Spin–orbit coupling is left out, which can move the gradients at and beside Sb. In our tests it moved some heavy elements' by next to nothing, and Bi's in Bi₂Se₃ by over half."], "values": {"sites": {"Sb": {"isomer_shift_mm_per_s": 3.66, "quadrupole_coupling_mm_per_s": -0.46, "Vzz_1e21_V_per_m2": 1.05, "asymmetry": 0.31, "Vzz_axis": "along c"}}}, "structure": {"cell": {"a": 4.923, "c": 4.959}, "sites": [["V", "1a", 0, 0, 0], ["V", "4k", 0.2488, 0.5, 0.2561], ["Mo", "1d", 0, 0, 0.5], ["Sb", "2g", 0, 0.5, 0.7615]], "relaxed_in": "r²SCAN", "starting_structure": "a guess, made by putting other elements into another crystal's structure, and relaxing or resizing it with learned potentials"}, "ground_state": {"method": "r²SCAN", "program": "dft", "energy_above_hull_meV_per_atom": 1, "magnetic_order": "none"}, "notes_on_the_results": {"notes": ["By Löwdin's projections, Sb's valence shell holds 1.42 s and 3.73 p electrons, of which the p orbital along the axis of Vzz holds 1.24 electrons, and the two across it 1.24 each on average. These counts move charge from anions to cations, so they compare only between sites with like neighbours, and to about 0.03 electron. In our tests an imbalance of under 0.2 electron followed the gradient poorly. In a few test crystals an s electron was worth about −19 mm/s of shift, and a p electron +1."]}, "run_times": {"this_property": ["r²SCAN single point with electric field gradients (8 atoms, 3,168 k-points): 22 s on 16 vCPUs (AMD EPYC).", "r²SCAN single point with electric field gradients (8 atoms, 1,458 k-points): 50 s on 4 vCPUs (AMD EPYC).", "r²SCAN single point (8 atoms, 686 k-points): 35 s on 4 vCPUs (AMD EPYC).", "Together these used 12 vCPU-minutes."]}}